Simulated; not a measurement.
{"formula": "C9H6CrO3", "space_group": "P2_1/m", "property": "point defect", "of": {"defect": "S on O's site", "site": ["O", "4f", 0.4275, 0.0631, 0.2759]}, "method": {"name": "HSE06 supercell at one k-point, with the atoms held where r²SCAN+rVV10 left them after a search in PBEsol, and corrected for its size", "program": "VASP 6.6.1, with our DFT code for the band gap and the permittivities, and pydefect 0.10.1 for the correction"}, "notes": ["Charges from +2 to −2 were calculated, in a supercell of 114 atoms whose images lie 9.4 Å apart. There, at one mean-value k-point, away from Γ, VASP relaxed 16 defect structures with PBEsol, and then, with r²SCAN+rVV10, the best at each charge that the defect held. A relaxation stops, often at its first step in the second functional, once it is predicted to gain under 4 meV more in the first or 8 meV in the second, and that gain is counted. One that runs out of steps may have up to 50 meV left. The size correction (after Kumagai and Oba) uses a static permittivity of 3.6 to 3.9 by axis. Of two sites it is on the one that is lowest at a charge of 0, by 0.07 eV in PBEsol. Its other charges were started only there, and on another site its levels may differ.", "An electron that might trap itself beside it wasn't sought. Only the nearest neighbours are listed, so longer bonds may be left out.", "In such a compound of Cr, HSE06's gap may be too wide as well as too narrow, and the levels' depths err with it.", "The remaining notes are on the crystal's structure and ground state.", "In a crystal of molecules, the gap in r²SCAN+rVV10 was typically 35 to 45% narrower than by G₀W₀ in our tests."], "caution": "Some of these results are doubtful; see the notes after them.", "structure": {"cell": {"a": 5.878, "b": 10.782, "c": 6.422, "beta": 99.8}, "sites": [["Cr", "2e", 0.1669, 0.25, 0.4828], ["H", "4f", 0.1074, 0.0187, 0.7316], ["H", "4f", 0.2559, 0.6345, 0.3968], ["H", "4f", 0.4698, 0.1351, 0.8642], ["C", "2e", 0.944, 0.25, 0.2491], ["C", "4f", 0.099, 0.6843, 0.3358], ["C", "4f", 0.1053, 0.1192, 0.7369], ["C", "4f", 0.3115, 0.1851, 0.8108], ["C", "4f", 0.3252, 0.1347, 0.3592], ["O", "2e", 0.7957, 0.25, 0.1048], ["O", "4f", 0.4275, 0.0631, 0.2759]], "relaxed_in": "r²SCAN+rVV10", "starting_structure": "a measured one from the Crystallography Open Database"}, "values": {"host_band_gap_eV": 4.17, "stable_charges": [0], "further_charges_may_be_stable": true, "transition_levels": []}, "ground_state": {"method": "r²SCAN+rVV10", "program": "our DFT code", "energy_above_hull_meV_per_atom": 354, "magnetic_order": "none"}, "notes_on_the_results": {"notes": ["VASP then ran HSE06 on three of the defect's structures and on the perfect cell, with the atoms held. Those are the states that were stable in r²SCAN or might become so, and the hybrid hasn't tested any other charge. The valence-band top is the perfect cell's highest level, moved by r²SCAN's step from its k-point to the true top, and the gap of 4.2 eV is HSE06's by our DFT code.", "The study in r²SCAN has these doubts. At a charge of −1, but for the move of the conduction-band bottom to HSE06's, electrons are bound hardly more deeply than in the perfect crystal, if at all, and may lie on the host. So that charge isn't counted. Whether a charge more negative than 0 is stable isn't known, since that turns on an energy that this method can't give. The hybrid ran only on its structures, so a level beside a charge of −1 isn't settled here either.", "The defect is neutral at every Fermi level, with no level found in the gap. No positive state was found to be stable in the gap (though the crossing (+1/0) lies only 0.17 eV inside the valence band). No negative state was found to be stable in the gap (though the crossing (0/−1) lies only 0.10 eV inside the conduction band).", "Counting from the valence-band top, the study from r²SCAN+rVV10's energies, in the same gap, has (0/−1) at 3.97 eV. Not all of that study's levels are settled.", "At a charge of 0, it has 1 C at 1.57 Å, where O had 1 C at 1.16 Å, and lies 0.3 Å off the site.", "At a charge of +1, HSE06 leaves a force of 1.7 eV/Å, net of any in the perfect cell, on an atom of a localised state that misses being stable by 0.17 eV, so that state might gain up to some tenths of an eV by relaxing."], "on_the_method": {"known_error": "This sort of defect wasn't checked systematically, but donors' levels deeper than 0.1 eV were 0.3 eV from measured ones on average, and anion vacancies' 0.5 eV."}}, "run_times": {"this_property": ["Our DFT code, r²SCAN single point, 2 runs (38 atoms): 7 s (36 k-points) and 11 s (108 k-points) on 16 vCPUs (AMD EPYC).", "Our DFT code, r²SCAN single point with band energies, 3 runs (38 atoms): from 8 s (36 k-points, bands at 38 k-points) to 16 s (36 k-points, bands at 87 k-points) on 16 vCPUs, summing to 35 s.", "Our DFT code, HSE06 single point with band energies (38 atoms, 20 k-points, bands at 2 k-points): 2.6 min on 16 vCPUs (Intel Xeon).", "Our DFT code, r²SCAN DFPT Γ-point phonons, permittivity and Born charges with their ground state (38 atoms, 36 k-points, further k-points of its own for the field's response): 2.1 min on 16 vCPUs (Intel Xeon).", "pydefect, finite-size charge corrections, 17 runs: 2 to 3 s each on 4 vCPUs, summing to 39 s.", "Its runs, timed or not, include those on the perfect crystal, and the semilocal search for the defect's structures."]}}